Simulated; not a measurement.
{"material": "amorphous SiO₂/largely crystalline HfO₂ with an oxide layer of 50% Lu and 50% Yb", "family": "dipole layers between amorphous silica and largely crystalline hafnia", "design": {"dopant": "Lu", "codopant": "Yb", "share": 50}, "added_cations_1e14_per_cm2": {"Lu": 3.63, "Yb": 3.63}, "method": "Learned potentials made this structure. NEP89 quenched the two films, and PET-MAD relaxed them, and then, with every mass set to 25 u, melted the middle of the stack at 5000 K, held it at 3200 K for 4.5 ps, cooled it to 1400 K in 9 ps and then to 100 K, and relaxed it. r²SCAN in VASP at 420 eV (PAW, Γ point, dipole correction) then relaxed it for up to 12 steps, towards 0.12 eV/Å. Atoms tagged 0 stayed where the potentials put them, and those tagged 2 moved as one body. A threshold shift is the vacuum step of a blank, which is the same stack with a layer of HfO₂, less this stack's. The learned potential is poor for open 4f shells, so it melted Lu in place of Yb, and only the DFT relaxation tells the two apart. There Yb is trivalent, with its 4f electrons held in the core, so their levels are left out of the gap. Our DFT code has no PAW file of Eu, Gd or Yb with 4f in the core, so VASP calculated these cells. The undoped ones are our DFT code's.", "check_against_measurements": "This method missed its check: for six elements, differences between mean shifts were 0.32 V off, where 0.25 was allowed and predicting no change gives 0.44. That supports a large change's direction, and not its size. The other quantities are unchecked. No measured shift was compared for Lu. No measured shift was compared for Yb.", "limits": "There is no silicon channel, gate metal or fixed charge, and the layer was put at the interface by hand. The potentials have no explicit long-range electrostatics. PET-MAD's energies favour large dipoles more than r²SCAN's do, so it probably exaggerates differences between layers. The slab's free faces can set its gap. The melt's height is fixed by an assumed volume for each oxide, which the added thickness mostly repeats.", "note": "This is one small glass. Its step scatters from glass to glass by 0.6 to 1.2 V, depending on the layer, so only the mean of many is a prediction. A state's shares are of its weight inside VASP's PAW spheres, and another division would give other shares.", "zero_of_the_shifts": "The blank only adds HfO₂ to HfO₂, which should shift nothing, yet its vacuum step lies 0.26 ± 0.05 V from that of the stack with no layer, for an unknown cause. So the zero of these shifts is unsure by about that much, and those from the blank were mostly more negative than the measured ones.", "threshold_shift_of_all_cells_V": {"mean": -0.288, "standard_error": 0.083, "cells": 128, "mean_from_the_stack_with_no_layer": -0.023}, "r2SCAN": {"vacuum_step_hafnia_less_silica_eV": -0.381, "slab_gap_eV": 4.452, "highest_filled_state_shares": {"Si": 0.0, "O": 0.95, "Hf": 0.05, "Yb": 0.0, "Lu": 0.0}, "lowest_empty_state_shares": {"Si": 0.03, "O": 0.16, "Hf": 0.78, "Yb": 0.02, "Lu": 0.01}, "threshold_shift_V": -0.24, "largest_force_left_eV_per_angstrom": 0.275, "dopants": {"Lu": {"effective_coordination_number": 4.91, "oxygen_bond_angstrom": 2.171, "share_of_its_oxygens_on_Si": 0.78, "share_of_its_oxygens_on_Hf": 0.22}, "Yb": {"effective_coordination_number": 5.6, "oxygen_bond_angstrom": 2.226, "share_of_its_oxygens_on_Si": 0.48, "share_of_its_oxygens_on_Hf": 0.62}}, "Si_O_Si_bridges": 38, "oxygens_on_one_Si": 20, "O_O_bonds": 0}, "structure_from_the_learned_potentials": {"cell_angstrom": [10.5, 10.5, 29.0], "elements": "Si O O Si Si O O O O Si O O O Si O Si O Si O O O O Si O Si Si Si Si O O Si O O O Si Si Si Si O O O O Si O O O Si O O O O O O O O Si O O O O O O O O O Si O Si O Si O Si O O O Hf O O Hf O Hf Hf Hf O O Hf Hf O Hf O O O Hf O Hf O O O O O Hf Hf O O Hf O Hf O O O O O O Hf Hf O O Hf O O O O O Hf O Hf O O O Hf O Hf O O O Hf Hf O O Hf O O O O O O Yb O O O Lu Lu Yb O O Lu Lu O Yb O O O O Yb", "tags": "01111010111010101101110001110011001101001000010100111111110111100010000121221121212121122221121111212221221111211112212212112222221221121211212111111111111111111111", "positions_angstrom": [[6.169, 8.598, 8.471], [0.486, 9.53, 12.969], [9.98, 3.088, 9.894], [0.795, 0.631, 13.341], [7.559, 2.448, 13.276], [3.147, 6.063, 6.712], [3.129, 5.791, 10.831], [7.966, 6.501, 5.969], [5.508, 8.063, 9.883], [6.312, 7.364, 11.127], [10.426, 0.857, 14.652], [3.481, 0.656, 8.132], [8.5, 2.925, 14.593], [1.668, 5.991, 7.402], [5.507, 6.19, 11.959], [1.436, 3.488, 6.103], [1.825, 7.923, 11.334], [2.531, 2.463, 16.246], [7.749, 8.847, 8.663], [1.486, 3.607, 15.672], [5.044, 1.287, 10.144], [0.35, 7.047, 13.404], [9.06, 3.06, 6.449], [9.16, 4.525, 7.093], [2.323, 1.757, 8.319], [9.559, 2.217, 11.214], [3.763, 1.348, 13.646], [1.74, 6.511, 10.475], [2.502, 4.258, 5.09], [5.231, 5.897, 5.312], [8.595, 7.657, 9.49], [8.438, 3.056, 11.995], [0.892, 1.212, 8.841], [1.892, 6.64, 8.882], [4.232, 5.152, 11.739], [6.618, 2.788, 16.877], [6.396, 6.218, 6.456], [1.448, 8.138, 12.898], [6.425, 4.864, 7.393], [9.197, 1.808, 7.482], [10.296, 4.598, 13.64], [5.918, 7.503, 7.312], [6.14, 3.351, 6.816], [2.119, 2.193, 6.767], [5.834, 2.175, 7.886], [2.906, 2.679, 9.565], [3.899, 4.96, 5.739], [0.494, 5.628, 10.915], [10.445, 3.09, 5.508], [4.702, 3.563, 6.067], [9.373, 4.661, 16.167], [2.682, 7.89, 13.933], [7.94, 5.516, 13.863], [7.661, 0.849, 13.147], [6.406, 4.141, 16.002], [4.069, 2.467, 10.724], [6.17, 3.191, 13.396], [9.079, 0.926, 10.229], [7.493, 2.953, 5.934], [2.34, 0.551, 13.631], [7.582, 6.596, 10.362], [9.43, 8.155, 10.783], [3.094, 3.2, 17.603], [9.209, 6.753, 8.3], [0.376, 6.528, 6.482], [5.028, 0.92, 8.55], [4.978, 6.378, 15.897], [9.854, 1.72, 8.964], [5.696, 10.062, 8.05], [9.309, 6.097, 6.852], [1.32, 4.409, 7.463], [8.996, 4.532, 14.62], [7.284, 10.144, 22.092], [7.388, 9.052, 18.37], [2.03, 2.409, 23.858], [5.534, 3.78, 22.383], [1.595, 1.245, 16.743], [3.733, 5.606, 18.358], [3.786, 6.364, 23.485], [9.104, 8.799, 20.325], [2.034, 3.779, 22.385], [3.468, 7.988, 15.916], [9.033, 9.03, 22.385], [8.786, 1.245, 19.902], [5.536, 5.218, 23.909], [7.18, 2.525, 19.799], [0.265, 7.424, 19.715], [7.282, 7.618, 21.901], [0.286, 6.365, 23.485], [0.281, 7.617, 21.901], [9.034, 7.66, 23.858], [5.432, 8.75, 20.215], [1.959, 9.922, 18.206], [5.535, 10.469, 23.908], [1.878, 5.048, 17.859], [3.579, 8.378, 18.097], [7.449, 6.081, 17.903], [3.711, 4.959, 13.274], [2.031, 7.659, 23.86], [3.496, 0.637, 18.742], [2.033, 9.029, 22.387], [7.285, 6.365, 23.485], [3.778, 7.617, 21.902], [0.593, 0.597, 19.169], [0.284, 1.116, 23.483], [0.284, 10.143, 22.095], [0.204, 2.391, 19.841], [5.573, 3.283, 18.064], [5.86, 1.132, 19.484], [0.245, 3.513, 18.147], [0.28, 2.367, 21.899], [5.617, 6.368, 19.532], [1.897, 6.176, 19.775], [9.093, 4.959, 18.308], [7.281, 7.495, 19.719], [9.034, 10.468, 23.909], [3.777, 2.367, 21.899], [5.568, 5.42, 17.574], [0.285, 4.894, 22.096], [2.034, 10.468, 23.909], [2.113, 3.186, 20.151], [5.531, 2.41, 23.854], [1.984, 8.775, 20.112], [3.722, 7.224, 19.784], [2.037, 5.217, 23.91], [3.784, 1.116, 23.483], [9.031, 2.41, 23.854], [3.784, 4.894, 22.095], [5.531, 7.66, 23.857], [9.034, 3.781, 22.383], [8.017, 2.968, 17.774], [7.284, 1.117, 23.482], [3.783, 10.143, 22.095], [9.025, 3.738, 20.156], [1.858, 9.161, 16.276], [5.533, 9.031, 22.384], [3.993, 2.471, 19.466], [7.279, 2.369, 21.898], [5.507, 3.595, 20.381], [9.104, 10.144, 18.791], [9.035, 5.219, 23.909], [8.998, 6.338, 19.891], [7.285, 4.896, 22.093], [9.241, 0.408, 16.93], [0.052, 8.797, 18.108], [0.156, 6.149, 18.013], [5.344, 9.893, 18.338], [3.636, 2.238, 15.053], [6.441, 1.308, 16.35], [5.048, 9.22, 16.134], [6.495, 10.222, 14.924], [1.739, 5.358, 14.315], [10.076, 2.32, 16.3], [2.232, 6.193, 16.203], [6.894, 8.383, 12.201], [9.413, 6.039, 12.115], [5.811, 5.121, 14.222], [3.559, 2.138, 12.216], [8.608, 9.535, 12.468], [4.973, 0.355, 13.682], [8.444, 9.119, 14.535], [4.821, 3.892, 10.916], [0.225, 1.586, 12.155], [10.171, 9.46, 15.74]]}, "structure_after_r2SCAN": {"cell_angstrom": [10.5, 10.5, 29.0], "elements": "Si O O Si Si O O O O Si O O O Si O Si O Si O O O O Si O Si Si Si Si O O Si O O O Si Si Si Si O O O O Si O O O Si O O O O O O O O Si O O O O O O O O O Si O Si O Si O Si O O O Hf O O Hf O Hf Hf Hf O O Hf Hf O Hf O O O Hf O Hf O O O O O Hf Hf O O Hf O Hf O O O O O O Hf Hf O O Hf O O O O O Hf O Hf O O O Hf O Hf O O O Hf Hf O O Hf O O O O O O Yb O O O Lu Lu Yb O O Lu Lu O Yb O O O O Yb", "tags": "01111010111010101101110001110011001101001000010100111111110111100010000121221121212121122221121111212221221111211112212212112222221221121211212111111111111111111111", "positions_angstrom": [[6.169, 8.598, 8.471], [0.508, 9.724, 12.679], [9.967, 3.164, 9.752], [0.804, 0.794, 13.167], [7.477, 2.603, 13.096], [3.147, 6.063, 6.712], [2.873, 5.673, 10.931], [7.966, 6.501, 5.969], [5.457, 8.087, 9.844], [6.269, 7.429, 11.091], [10.345, 0.938, 14.42], [3.481, 0.656, 8.132], [8.44, 3.082, 14.399], [1.668, 5.991, 7.402], [5.383, 6.3, 11.879], [1.436, 3.488, 6.103], [1.794, 7.986, 11.2], [2.429, 2.56, 16.0], [7.749, 8.847, 8.663], [1.362, 3.571, 15.26], [5.043, 1.342, 10.132], [0.378, 7.27, 13.362], [9.06, 3.06, 6.449], [9.16, 4.525, 7.093], [2.323, 1.757, 8.319], [9.588, 2.43, 11.154], [3.758, 1.465, 13.524], [1.61, 6.538, 10.452], [2.502, 4.258, 5.09], [5.231, 5.897, 5.312], [8.594, 7.668, 9.469], [8.382, 3.212, 11.841], [0.892, 1.212, 8.841], [1.892, 6.64, 8.882], [4.155, 5.188, 11.693], [6.505, 2.884, 16.582], [6.396, 6.218, 6.456], [1.466, 8.321, 12.753], [6.425, 4.864, 7.393], [9.197, 1.808, 7.482], [10.198, 4.82, 13.464], [5.918, 7.503, 7.312], [6.14, 3.351, 6.816], [2.119, 2.193, 6.767], [5.834, 2.175, 7.886], [2.914, 2.735, 9.494], [3.899, 4.96, 5.739], [0.268, 5.786, 10.837], [10.445, 3.09, 5.508], [4.702, 3.563, 6.067], [9.293, 4.83, 15.966], [2.755, 8.112, 13.718], [7.85, 5.698, 13.706], [7.596, 1.006, 12.982], [6.332, 4.274, 15.769], [4.081, 2.562, 10.648], [6.107, 3.375, 13.208], [9.119, 1.002, 10.293], [7.493, 2.953, 5.934], [2.331, 0.679, 13.524], [7.562, 6.653, 10.36], [9.409, 8.274, 10.72], [2.924, 3.365, 17.339], [9.209, 6.753, 8.3], [0.376, 6.528, 6.482], [5.028, 0.92, 8.55], [4.89, 6.487, 15.732], [9.854, 1.72, 8.964], [5.696, 10.062, 8.05], [9.309, 6.097, 6.852], [1.32, 4.409, 7.463], [8.905, 4.696, 14.439], [7.156, 10.323, 21.739], [7.284, 9.202, 18.049], [1.902, 2.588, 23.504], [5.406, 3.959, 22.029], [1.505, 1.331, 16.503], [3.645, 5.707, 18.172], [3.658, 6.543, 23.132], [8.983, 8.967, 19.988], [1.906, 3.958, 22.031], [3.424, 8.091, 15.699], [8.905, 9.21, 22.032], [8.67, 1.403, 19.557], [5.408, 5.398, 23.555], [7.052, 2.655, 19.476], [0.148, 7.604, 19.406], [7.154, 7.798, 21.548], [0.158, 6.544, 23.132], [0.153, 7.796, 21.547], [8.906, 7.839, 23.505], [5.313, 8.911, 19.884], [1.858, 10.085, 17.906], [5.408, 10.648, 23.554], [1.775, 5.185, 17.74], [3.493, 8.537, 17.812], [7.334, 6.19, 17.66], [3.701, 5.013, 13.252], [1.903, 7.838, 23.507], [3.386, 0.803, 18.427], [1.905, 9.208, 22.033], [7.158, 6.544, 23.131], [3.65, 7.796, 21.548], [0.466, 0.739, 18.857], [0.156, 1.295, 23.129], [0.156, 10.322, 21.741], [0.064, 2.526, 19.513], [5.415, 3.345, 17.741], [5.738, 1.268, 19.218], [0.13, 3.648, 17.843], [0.152, 2.546, 21.545], [5.518, 6.532, 19.258], [1.801, 6.377, 19.516], [8.991, 5.11, 18.044], [7.195, 7.652, 19.394], [8.906, 10.648, 23.555], [3.649, 2.546, 21.546], [5.462, 5.496, 17.384], [0.158, 5.074, 21.742], [1.906, 10.647, 23.556], [1.972, 3.406, 19.812], [5.403, 2.589, 23.5], [1.853, 8.962, 19.789], [3.645, 7.394, 19.486], [1.909, 5.396, 23.557], [3.656, 1.295, 23.13], [8.903, 2.589, 23.501], [3.656, 5.073, 21.742], [5.404, 7.839, 23.503], [8.906, 3.96, 22.029], [7.895, 3.08, 17.486], [7.157, 1.296, 23.128], [3.655, 10.322, 21.742], [8.899, 3.889, 19.837], [1.793, 9.254, 16.013], [5.405, 9.21, 22.031], [3.871, 2.613, 19.177], [7.151, 2.548, 21.545], [5.391, 3.773, 20.026], [8.995, 10.297, 18.466], [8.907, 5.398, 23.555], [8.895, 6.513, 19.6], [7.157, 5.075, 21.739], [9.119, 0.505, 16.596], [-0.064, 8.951, 17.786], [0.068, 6.283, 17.78], [5.235, 10.053, 18.026], [3.652, 2.322, 14.939], [6.358, 1.397, 16.052], [4.989, 9.314, 15.844], [6.481, 10.286, 14.676], [1.67, 5.4, 14.154], [9.961, 2.408, 16.035], [2.157, 6.231, 15.996], [6.886, 8.493, 12.094], [9.338, 6.363, 12.136], [5.748, 5.297, 14.082], [3.524, 2.298, 12.129], [8.575, 9.759, 12.204], [4.969, 0.478, 13.49], [8.442, 9.205, 14.226], [4.805, 4.011, 10.784], [0.325, 1.905, 12.063], [10.117, 9.516, 15.482]]}, "run_times": ["melt and quench of 2 cells with the learned potential PET-MAD, 64 runs (164 atoms): 2,031 to 5,452 s each on 4 vCPUs (AMD EPYC, Intel Xeon).", "r²SCAN relaxation in VASP, 128 runs (164 atoms): 2,058 to 8,592 s each on 16 vCPUs (AMD EPYC, Intel Xeon).", "HSE06 single point in VASP, 4 runs (164 atoms): 1,301 to 2,022 s each on 16 vCPUs (AMD EPYC, Intel Xeon)."]}